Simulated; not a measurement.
{"step": "Zn(C2H5)2* + RhF6* → Zn(C2H5)2F* + RhF5*", "face": "Rh(111)", "about": "Part of a network of reactions for the thermal atomic layer deposition of Rh on itself. The slab was cut from the crystal at rev-vdW-DF2's lattice (a = 3.811 Å), and is 6.6 Å thick, with its lowest 50% of atoms held. In rev-vdW-DF2's tests of this slab with Cl, CO and an adatom, a finer k-mesh than the energies' moved an energy of adsorption by up to 0.01 eV (0.6%), a wider cell (where the site was the same) by 0.04 eV (2.1%), and more held layers by 0.06 eV (3.0%), where the percentages are of those energies' mean size. The clean slab has no moment in rev-vdW-DF2, but r²SCAN+rVV10 has a magnetic state that is 3 meV an atom lower, which isn't used.", "method": "Plane-wave PAW DFT in our DFT code. rev-vdW-DF2 made the structures and vibrations, from starts that learned potentials proposed, and r²SCAN+rVV10, optB88-vdW and RPBE are single points on those structures. optB88-vdW is close kin to rev-vdW-DF2, so their agreement shows little, and RPBE has no dispersion, so it binds large fragments too weakly. A star marks what is adsorbed. Each fragment is alone in its cell on a clean face, where a film that grows is crowded and rough. Energies are electronic, with no zero-point energy unless they say so. The slab is Rh64, with its lowest 32 atoms held, in a cell of 1.01 nm² by 30 Å, with a dipole correction. Its k-mesh is 2×2 shifted for structures and 3×3 shifted for energies, which are extrapolated from a Gaussian smearing of 0.2 eV. Each energy had a search for lower electronic states. rev-vdW-DF2's also tested for a magnet, and the other methods have spin only where it found one. Reactants and products are each at their lowest found, and apart, from runs that aren't among those timed here. For a metal complex that any cycle doses, a whole silane, H2, O2, O3 and N2O, that is only among the forms in which it lands from the gas.", "search": "The learned potential PET-MAD began 36 scans and 80 guesses with the bonds half made, and refined the lowest.", "known_errors": ["Against 9 binding energies of H, O and small molecules on Ru, Rh and Ir, derived from measurements, the mean absolute error was 0.33 eV (29% of the mean size) in rev-vdW-DF2, 0.49 (43%) in r²SCAN+rVV10, 0.33 (29%) in optB88-vdW and 0.29 (25%) in RPBE. In rev-vdW-DF2, all of them were too strong. RPBE's error is mostly that of NH₃ and two alkanes, which it binds too weakly or not at all. In rev-vdW-DF2, 7 differences between them of over 0.2 eV (0.61 on average) were 25% off, and 100% had the right sign. So rev-vdW-DF2 missed our pass mark (0.2 eV and 25%, with differences under 50% off and 85% right in sign). Trends between faces are barely tested. No measured case had a halogen, a precursor or a large ligand, or was on Mo or a compound.", "In all 26 whole reactions that were checked against tabulated enthalpies (of metal halides, carbonyls and RuO₄), all four methods put the way from the gaseous precursor to the film too far uphill, by a mean 1.6 to 1.9 eV a molecule (47% to 57% of the mean size). Their spread doesn't show this error, and how it's shared among the steps is unknown.", "A random 162 steps were searched again on PET-MAD alone, about three times as hard and from another seed. In rev-vdW-DF2 its top was over 0.1 eV lower (about 14% of a typical barrier) in 24, and that much higher in 11. Only 10 of the lower ones were converged saddles that lead to the products, and those were at most 0.5 eV lower.", "As a test of the program alone, VASP made r²SCAN+rVV10 single points on the same structures for 1099 steps of smaller fragments without spin. Its barriers differed from our DFT code's by a mean 0.004 eV (0.6% of their mean size), and by at most 0.03."], "outcome": "Its barrier is unknown, which doesn't show that the step is slow. The search with the potential found no path from these reactants to these products.", "notes": ["Zn(C2H5)2* has no energy, as it relaxed to Zn(C2H5)* + C2H5*.", "Zn(C2H5)2F* has no energy, as it relaxed to ZnF* + 2 C2H5*.", "RhF6* is taken as it lands from the gas, with no full bond from its Rh to the slab. A form with one may be much lower, and may be the one in which it lands on another face."], "notes_on_the_results": {"doubts": ["RhF6* has a moment, but r²SCAN+rVV10 would make the whole slab a magnet. So that method ran without spin, and its energy includes rev-vdW-DF2's change with spin, of -0.07 eV."]}, "run_times": ["a search for a fragment's poses with the learned potential PET-MAD (115 atoms): 2,335 s on 16 vCPUs (AMD EPYC).", "a search for a step's saddles with the learned potential PET-MAD (122 atoms): 2,419 s on 16 vCPUs (AMD EPYC)."]}